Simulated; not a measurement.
{"formula": "Rb2U2HfSe6", "space_group": "C2/m", "property": "effective masses", "method": {"name": "r²SCAN+rVV10 without spin–orbit coupling or phonons, as the bare bands' conductivity masses, averaged over each edge's carriers at 300 K", "program": "The DFT code and BoltzTraP2 26.3.1", "known_error": "We have no test on magnets or on bands as narrow as its holes', whose masses depend strongly on the functional, and whose real carriers often hop as small polarons."}, "notes": ["A carrier's mass is the harmonic mean over directions.", "The distance to the next band is the least at one k-point, among the states within 0.1 eV of the edge.", "The masses are averaged over magnetic domains.", "The moments are held in their order, which a real crystal may have lost at 300 K. Another order, even of nearly the same energy, can halve or double a heavy mass.", "Values are capped at 50 mₑ. A heavier mass is only rough, and the interpolation's noise can make it far too light.", "In reality an actinide's 5f bands are much changed by spin–orbit coupling and by correlation, which are left out, so the figures for any edge that is made of them are only a rough guide.", "The remaining notes are on the crystal's structure and ground state.", "A partly filled 5f shell has several states in r²SCAN, and a calculation can end in one that is up to 0.1 eV per atom above the lowest, with another gap and another ranking of the magnetic orders.", "The ground state's moments on uranium are the spins alone, without the orbital moments that spin–orbit coupling brings. The real moments on uranium, and their order, may be quite different, or they may vanish.", "r²SCAN puts the filled 5f levels of uranium too high and the empty ones too low, so the real gap may be much wider than r²SCAN's.", "The ground state's band edges weren't searched for again with spin–orbit coupling, so its gap with that may be too wide. The ground state's two gaps alone don't show whether spin–orbit coupling has inverted the bands.", "With spin–orbit coupling a gap in r²SCAN+rVV10 is usually too narrow, unless the bands are inverted, so it needn't be nearer the real one than the gap without.", "r²SCAN+rVV10 can choose the wrong magnetic order, or give one to a crystal that really has none."], "caution": "Some of these results are doubtful; see the notes after them.", "structure": {"cell": {"a": 7.173, "b": 12.272, "c": 8.429, "beta": 107.01}, "sites": [["Rb", "4g", 0, 0.1723, 0], ["U", "4h", 0, 0.3334, 0.5], ["Hf", "2c", 0, 0, 0.5], ["Se", "4i", 0.2419, 0, 0.306], ["Se", "8j", 0.2242, 0.1548, 0.6955]], "relaxed_in": "r²SCAN+rVV10", "starting_structure": "a calculated one from the Alexandria database"}, "values": {"electron_mass_mₑ": 0.66, "electron_masses_by_direction_mₑ": {"along b": 0.34, "at 15° from the normal to the bc plane": 0.91, "at 15° from c": 2.0}, "electron_density_of_states_mass_mₑ": 0.9, "effective_density_of_conduction_states_at_300_K_per_cm3": 2.1e+19, "distance_to_the_next_conduction_band_of_its_spin_eV": 0.06, "hole_mass_mₑ": 9.2, "hole_masses_by_direction_mₑ": {"along b": 4.8, "along a": 8.5, "normal to the ab plane": "over 50"}, "hole_density_of_states_mass_mₑ": 9.6, "effective_density_of_valence_states_at_300_K_per_cm3": 7.5e+20, "distance_to_the_next_valence_band_of_its_spin_eV": 0.0}, "ground_state": {"method": "r²SCAN+rVV10", "program": "dft", "energy_above_hull_meV_per_atom": 17, "magnetic_order": "antiferromagnetic"}, "notes_on_the_results": {"notes": ["Holes: 4.85 mₑ along b, 8.48 along a and 650 normal to the ab plane, with a harmonic mean of 9.21. Their density-of-states mass, with all bands and valleys, is 9.64 mₑ. At the edge's own wavevector, the next band of its spin lies 0.06 eV lower. Among the states within 0.1 eV of the edge, that vertical distance falls to zero.", "The gap of these bands, 0.30 eV, is well under HSE06's, 0.96, so their edges may be other states than the real ones, or have other shapes.", "The magnetic cell is twice as large as the crystal's primitive cell. That folds the bands, so the next band can be the same one, brought from another wavevector."]}, "run_times": {"this_property": ["r²SCAN+rVV10 single point with band energies, 6 runs (22 atoms, 120 k-points, spin-polarised): from 6.3 min (bands at 53 k-points) to 13 min (bands at 320 k-points) on 16 vCPUs (Intel Xeon), summing to 58 min.", "BoltzTraP2, band interpolation and Boltzmann transport (22 atoms, 20 bands, 622 irreducible k-points): 38 s on 4 vCPUs (AMD EPYC).", "Together these used 15 vCPU-hours."]}}